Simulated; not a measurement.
{"formula": "SrRhCu", "space_group": "C2/m", "property": "plasma frequency and Fermi velocity", "method": {"name": "r²SCAN", "program": "The DFT code and BoltzTraP2 26.3.1", "known_error": "In our tests on 28 metals, its plasma frequencies missed the measured ones by 13% in the median and were mostly too high, most of all in the magnets Fe and FeSn, at 1.7 and 2.6 times the measured."}, "notes": ["BoltzTraP2 interpolated the bands from 1171 irreducible k-points. The sums over the Fermi surface are at 300 K, without spin–orbit coupling. The plasma frequency is Drude's, unscreened. All electrons are taken to have one mean free path λ, which isn't calculated. Correlations that make electrons heavier are left out.", "These are the figures of the magnetic order that is given, and can change much with that order."], "caution": "The crystal's structure or ground state is in some doubt; see the notes after the results.", "structure": {"cell": {"a": 11.027, "b": 4.16, "c": 6.011, "beta": 111.44}, "sites": [["Sr", "4i", 0.1092, 0, 0.3029], ["Rh", "4i", 0.3977, 0, 0.3068], ["Cu", "4i", 0.2134, 0, 0.8883]], "relaxed_in": "r²SCAN", "starting_structure": "a calculated one from the Alexandria database"}, "values": {"plasma_frequency_eV": 3.17, "rms_fermi_velocity_1e5_m_per_s": 3.89, "resistivity_times_mean_free_path_1e-16_ohm_m2": 21.0, "lowest_plasma_frequency_eV": 2.08, "highest_plasma_frequency_eV": 4.05, "resistivity_times_mean_free_path_along_best_axis_1e-16_ohm_m2": 11.8, "resistivity_times_mean_free_path_along_worst_axis_1e-16_ohm_m2": 59.3, "spin_polarisation_of_current_percent": -2}, "ground_state": {"method": "r²SCAN", "program": "dft", "energy_above_hull_meV_per_atom": 59, "magnetic_order": "ferromagnetic", "kind_of_order_is_decided_in_this_method": false}, "notes_on_the_results": {"notes": ["The plasma frequency is 4.05 eV at 28° from [101], 3.06 along b and 2.08 at 7° from [10−1], with a root mean square of 3.17.", "The resistivity times λ is 11.8 × 10⁻¹⁶ Ω m² at 28° from [101], 24.0 along b and 59.3 at 7° from [10−1], with a harmonic mean of 21.0.", "The mean plasma frequency is 2.22 eV for the majority spin and 2.26 eV for the minority spin, which add in squares. In these sums the two spins have 0.26 and 0.28 states per eV and atom, with root-mean-square velocities of 3.91 and 3.88 × 10⁵ m/s. With one relaxation time, the current's spin polarisation is 2%, in favour of the minority spin.", "The remaining notes are on the crystal's structure and ground state.", "Another structure of this formula, one from Alexandria in space group Imma, lies 44 meV per atom below the crystal.", "The magnetic order is undecided, since the lowest states are too close to rank with confidence. DFT often gives a metal weak moments that the real one lacks, so this one's may not be real."]}, "run_times": {"this_property": ["r²SCAN single point with band energies, 6 runs (6 atoms, 672 k-points, spin-polarised): from 18 s (bands at 586 k-points) to 29 s (bands at 585 k-points) on 16 vCPUs (AMD EPYC), summing to 2.4 min.", "BoltzTraP2, band interpolation and Boltzmann transport, 3 runs (6 atoms, 8 bands): from 5 s (168 irreducible k-points) to 10 s (1,171 irreducible k-points) on 4 vCPUs (Intel Xeon), summing to 21 s.", "Together these used 40 vCPU-minutes."]}}